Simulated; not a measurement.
{"formula": "HgThV2O8", "space_group": "I-4m2", "property": "electric field gradients and quadrupole couplings", "method": {"name": "r²SCAN", "program": "dft", "known_error": "These runs use's own PAW data, which differ from the ground state's."}, "notes": ["The gradients are for atoms at rest. Vzz is the tensor's principal value of largest size. A coupling is the size of eQVzz/h, for the isotope's tabulated quadrupole moment Q (Stone, IAEA, INDC(NDS)-0833, 2021). A site's number counts its element's sites in the structure's order.", "Spin–orbit coupling is left out, which can move the gradients at and beside Hg and Th. In our tests it moved some heavy elements' by next to nothing, and Bi's in Bi₂Se₃ by over half.", "We haven't compared a gradient at Hg and Th with measurement, so the known error doesn't cover it.", "The remaining notes are on the crystal's structure and ground state.", "In our tests on thirteen oxides of pentavalent V, the gap in r²SCAN was from 13% narrower than the measured one to 30% wider, and more often wider."], "caution": "Some of these results are doubtful; see the notes after them.", "values": {"sites": {"Hg": {"Vzz_1e21_V_per_m2": 10.2, "asymmetry": 0.0, "Vzz_axis": "along c", "isotope": "201Hg", "quadrupole_coupling_size_MHz": 95.0, "highest_NQR_line_MHz": 47.5}, "Th": {"Vzz_1e21_V_per_m2": 13.0, "asymmetry": 0.0, "isotope": "229Th", "quadrupole_coupling_size_MHz": 975, "highest_NQR_line_MHz": 292}, "V1": {"Vzz_1e21_V_per_m2": -0.95, "asymmetry": 0.0, "isotope": "51V", "quadrupole_coupling_size_MHz": 1.2, "highest_NQR_line_MHz": 0.256}, "V2": {"Vzz_1e21_V_per_m2": -4.64, "asymmetry": 0.0, "isotope": "51V", "quadrupole_coupling_size_MHz": 5.83, "highest_NQR_line_MHz": 1.25}, "O1": {"Vzz_1e21_V_per_m2": 1.99, "asymmetry": 0.77, "isotope": "17O", "quadrupole_coupling_size_MHz": 1.23, "highest_NQR_line_MHz": 0.338}, "O2": {"Vzz_1e21_V_per_m2": 3.5, "asymmetry": 0.82, "isotope": "17O", "quadrupole_coupling_size_MHz": 2.17, "highest_NQR_line_MHz": 0.591}}}, "structure": {"cell": {"a": 7.234, "c": 6.524}, "sites": [["Hg", "2a", 0, 0, 0], ["Th", "2c", 0, 0.5, 0.25], ["V", "2b", 0, 0, 0.5], ["V", "2d", 0, 0.5, 0.75], ["O", "8i", 0.1883, 0, 0.6576], ["O", "8i", 0.3203, 0, 0.0783]], "relaxed_in": "r²SCAN", "starting_structure": "a calculated one, made by putting other elements into a structure from the Materials Project or the Crystallography Open Database and relaxing it with the learned potential PET-OMat"}, "ground_state": {"method": "r²SCAN", "program": "dft", "energy_above_hull_meV_per_atom": 0, "magnetic_order": "none"}, "notes_on_the_results": {"notes": ["Where the asymmetry is near 1, Vzz's sign and axis say little."]}, "run_times": {"this_property": ["r²SCAN single point with electric field gradients (12 atoms, 6×6×6 k-mesh): 22 s on 4 vCPUs (Intel Xeon)."]}}